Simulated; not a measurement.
{"defect": "N in place of O", "place": "8.9 Å from the electrode's outer plane at interface 1, in the monoclinic HfO₂", "stack": "monoclinic HfO₂(001) between TaN(001) electrodes", "series": ["N in place of O, in a stack of monoclinic HfO₂(001) between TaN(001) electrodes, by its depth", "Impurities in place of O in the middle of the oxide, in a stack of monoclinic HfO₂(001) between TaN(001) electrodes, by the element", "N in place of O in the middle of the oxide, for monoclinic HfO₂ between electrodes, by the electrode"], "model": "The clean cell has 310 atoms and an area of 132 Å², with sides of 11.5 and 11.6 Å. It repeats the electrode and the oxide with no vacuum, so it's a shorted capacitor with two interfaces, whose outer planes of metal are 19.0 Å apart. The electrode is 5 atomic planes of stoichiometric rock-salt TaN(001). It's strained by +3.4% and +2.0% in the plane, to fit the oxide, which has r²SCAN's lattice. The oxide has its exact formula, with no further oxygen for the electrode. From interface 1 to 2, its planes of 10 cations have 12, 18, 20, 20, 20, 19 and 11 O atoms before, between and after them. The electrode has drawn O outwards, so that the oxide's outer layers are rebuilt and have O vacancies of their own. The learned potential PET-MAD annealed its faces from 2200 K, with springs that kept the electrode whole and the layers from mixing. r²SCAN took the lowest of 2 such stacks, tried 28 local disturbances on it (none of the last round lowered it by over 0.06 eV), and relaxed its atoms and period. It is one model, and a real interface has many structures. ", "method": "Plane-wave PAW DFT, with waves that fade out about a cutoff of 510 eV and end at 561, a shifted 2×2×1 k-mesh and 0.2 eV of Gaussian smearing, extrapolated to none. The meta-GGA r²SCAN and the screened hybrid HSE06 each relaxed all the atoms, and the meta-GGA LAK is a single point on r²SCAN's structures. Each functional's last run had a search for lower electronic states, and a free spin unless a note says otherwise. A hybrid gives the oxide the widest gap of these, and is the least suited to the metal. The learned potential PET-MAD relaxed 13 starts at this site. r²SCAN relaxed 2 of the resulting forms, and then the lowest with its ions moved as for a higher and a lower charge. HSE06 began from r²SCAN's lowest, from any near rival of another charge, and with those moves if a level lay near the Fermi level. Before r²SCAN's lowest form was chosen, another learned potential relaxed 64 distortions of the best so far, which gave no new form to try. The lattice is the clean stack's. Every formation energy includes r²SCAN's step to a 4×4×1 mesh, which is +0.00 eV. The oxide's band edges are its bulk's in the same functional, lined up by the potential at its inner atoms. The cell is neutral, so any charge on the defect comes from the electrodes, whose Fermi level sets it. Every value is for this cell's 7.5 × 10¹³ defects per cm², with no correction to a lone defect. Inside the oxide that density favours smaller charges, lowers a positive defect's levels and raises a negative one's. No value has vibrations or temperature.", "known_errors": "Against 10 measured barriers for electrons, in stacks with stoichiometric interfaces, HSE06 was 1.34 eV off on average (42% of their size), mostly too low. That failed our check, as it did no better between like cases than predicting no change. Against 8 measured barriers for electrons, in stacks with oxidised interfaces, HSE06 was 0.80 eV off on average (25% of their size), mostly too low. That failed our check, as it did no better between like cases than predicting no change. A defect's shift of the barrier had the measured sign in 9 of 9 cases in HSE06, as a median over sites, though 7 of those medians were under 0.1 eV. No formation energy or size of a shift was checked. Where this model's barriers differ from a real gate's, a defect inside the oxide can take another charge there, and its energy differs by about its charge times that. In r²SCAN, doubling the cell's area (at one k-point) lowered the formation energies of charged defects inside the oxide by 0.07 to 0.21 eV in HfO₂ (four cases, averaging 3.5% of their mean size) and by 0.4 to 0.5 eV in SiO₂ (three, 23%). It moved two in amorphous Al₂O₃ by −0.1 and +0.7 eV, the second of which had rebuilt the small cell's glass, and two at an interface by up to 0.06 eV. A harder search, from other random starts, agreed within 0.02 eV in 22 of 23 sampled cases, and lowered one O vacancy in a glass by 1.4 eV (23%). Both used only PET-MAD. Further starts from another learned potential lowered 5 of 50 cases by over 0.1 eV, by a median of 0.4 eV (19%) and up to 4.8, and the method says whether this case had those. No search annealed, so a lower form can still be missed, above all in a glass.", "notes": ["The clean oxide has filled states of its own in its gap, 0.5 eV under the Fermi level in r²SCAN.", "In HSE06 the program warned that some Bader basins are unstable, as they can be in a metal, so those atoms' charges are less sure."], "conventions": "A formation energy exchanges atoms with N₂ molecules and O₂ molecules. Edges and peaks count from the Fermi level, and the near atoms' places from the defect, with z rising through the oxide from interface 1 to 2. The barrier runs from the Fermi level to the oxide's conduction edge, and HSE06's is for its own relaxed stack. The bands' shift fades towards a far electrode because the two are shorted. A peak is one in the density of Kohn–Sham states on the oxide's atoms near the defect, between −5 and +2.8 eV, and isn't a charge transition level. An orbital of both spins that lay wholly on those atoms would count as two states. The defect's charge state counts from the clean site, and is inferred from the count of electrons, the spin and the electrode's gain of Bader electrons, where those agree. Other charge states are given if they were found within 0.7 eV in r²SCAN, or 0.35 in HSE06. The electrode's gain is a tenth to four fifths of the charge, since the oxide's polarisation offsets part of it, and its outer layer can take part.", "the_site_in_the_clean_stack_in_r²SCAN": [{"atom": "O212", "bonds_angstrom": ["Hf 2.05", "Hf 2.06", "Hf 2.12"], "bader_charge": -1.34}], "formation_energy_eV": {"HSE06": 2.91, "LAK": 2.91, "r²SCAN": 2.91}, "inferred_charge_state": {"HSE06": "−1", "LAK": "−1", "r²SCAN": "−1"}, "agreement_of_the_functionals": {"formation_energy": "the same sign in all, with a spread of 0.00 eV, or 0% of its mean size"}, "relaxed_structure": {"HSE06": {"bonds_angstrom": {"N311": {"Hf203": 1.99, "Hf207": 2.01, "Hf233": 2.06}}, "largest_move_of_a_host_atom_angstrom": {"within 5 Å": 0.12, "beyond": 0.07}, "near_atoms_angstrom": {"N311": [0.0, 0.0, 0.0], "Hf203": [-1.68, -0.57, -0.9], "Hf207": [1.91, 0.44, -0.46], "Hf233": [-0.39, 1.14, 1.67], "O223": [-2.34, 0.89, 0.74], "O227": [1.63, 1.58, 1.31], "O242": [0.17, -0.53, 2.75], "O183": [-0.7, -0.28, -2.74], "O221": [2.35, -1.45], "O198": [-0.88, -2.44, -1.34], "O192": [1.99, -1.19, -1.82], "O197": [1.53, 2.2, -1.42], "O218": [-0.71, 3.04, 0.4], "Hf237": [0.98, -2.36, 2.15], "O194": [-2.64, 1.09, -1.91], "O219": [-3.03, -1.6, 0.45], "O228": [-0.7, -3.17, 1.34]}}, "r²SCAN": {"bonds_angstrom": {"N311": {"Hf203": 1.99, "Hf207": 2.01, "Hf233": 2.06}}, "largest_move_of_a_host_atom_angstrom": {"within 5 Å": 0.12, "beyond": 0.09}}}, "electrons": {"HSE06": {"oxide_edges_nearest_the_defect_in_the_clean_stack_eV": {"valence": -4.84}, "those_edges_as_the_layer_of_defects_shifts_them_eV": {"valence": -4.53, "conduction": 1.15}, "peaks_that_it_adds_in_that_gap": [{"eV": -3.79, "state": "filled", "states_on_the_near_atoms": 3.5, "mostly_on": ["N311"]}], "bader_electrons_gained_by_the_electrode": -0.37, "bader_charges": {"N311": -1.71, "Hf203": 2.68, "Hf207": 2.69, "Hf233": 2.71}, "their_changes_from_the_clean_stack": {"Hf203": -0.09, "Hf207": -0.07, "Hf233": -0.07}, "spin_on_the_near_atoms_muB": 0.0, "shift_of_the_oxide's_bands_eV_by_distance_from_that_interface": {"4 Å": 0.19, "7 Å": 0.27, "10 Å": 0.31, "13 Å": 0.26, "15 Å": 0.18}}, "LAK": {"oxide_edges_nearest_the_defect_in_the_clean_stack_eV": {"valence": -4.21, "conduction": 0.6}, "those_edges_as_the_layer_of_defects_shifts_them_eV": {"valence": -3.93, "conduction": 0.88}, "peaks_that_it_adds_in_that_gap": [{"eV": -3.28, "state": "filled", "states_on_the_near_atoms": 3.5, "mostly_on": ["N311"]}], "bader_electrons_gained_by_the_electrode": -0.34, "bader_charges": {"N311": -1.73, "Hf203": 2.69, "Hf207": 2.7, "Hf233": 2.72}, "their_changes_from_the_clean_stack": {"Hf203": -0.09, "Hf207": -0.07, "Hf233": -0.06}, "spin_on_the_near_atoms_muB": 0.0, "shift_of_the_oxide's_bands_eV_by_distance_from_that_interface": {"4 Å": 0.17, "7 Å": 0.24, "10 Å": 0.27, "13 Å": 0.21, "15 Å": 0.13}}, "r²SCAN": {"oxide_edges_nearest_the_defect_in_the_clean_stack_eV": {"valence": -4.03}, "those_edges_as_the_layer_of_defects_shifts_them_eV": {"valence": -3.77, "conduction": 0.81}, "peaks_that_it_adds_in_that_gap": [{"eV": -3.15, "state": "filled", "states_on_the_near_atoms": 3.4, "mostly_on": ["N311"]}], "bader_electrons_gained_by_the_electrode": -0.33, "bader_charges": {"N311": -1.68, "Hf203": 2.63, "Hf207": 2.65, "Hf233": 2.67}, "their_changes_from_the_clean_stack": {"Hf203": -0.09, "Hf207": -0.07, "Hf233": -0.06}, "spin_on_the_near_atoms_muB": 0.0, "shift_of_the_oxide's_bands_eV_by_distance_from_that_interface": {"4 Å": 0.15, "7 Å": 0.23, "10 Å": 0.26, "13 Å": 0.2, "15 Å": 0.13}}}, "run_times": ["search of the defect's forms with the learned potential PET-MAD (310 atoms): 239 s on 16 vCPUs (AMD EPYC).", "relaxation with r²SCAN (310 atoms): 14 s on one H200.", "single point with r²SCAN, 2 runs (310 atoms): 575 to 1,690 s each on 32 vCPUs (AMD EPYC).", "relaxation with r²SCAN, 4 runs (310 atoms): 3,225 to 5,166 s each on 32 vCPUs (AMD EPYC 9755, Intel Xeon).", "relaxations with a learned potential, and not DFT (310 atoms): 9 s on one shared H100.", "single point with r²SCAN, 2 runs (310 atoms): 27 to 94 s each on one H100.", "single point with HSE06, 2 runs (310 atoms): 286 to 318 s each on one H200.", "relaxation with HSE06 (310 atoms): 84 s on one H200.", "relaxation with HSE06 (310 atoms): 87 s on one H100.", "single point with HSE06 (310 atoms): 439 s on one H100.", "single point with LAK (310 atoms): 2,741 s on 32 vCPUs (AMD EPYC).", "single point with LAK (310 atoms): 124 s on one H100."]}